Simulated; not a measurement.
{"formula": "LiInS2", "space_group": "Pna2_1", "property": "relaxed structure and ground state", "method": {"name": "BEEF-vdW", "program": "VASP 6.6.1", "in_general": "The crystal is relaxed with density functional theory in VASP, a plane-wave PAW code, using BEEF-vdW, a nonlocal van der Waals functional that was trained on molecules, solids and surfaces, with spin. DFT starts from a learned potential's guess (PET-MAD or PET-OMat) where that lies near the starting structure, and from the starting structure too where the guess goes far. A few collinear magnetic orders are tried wherever a moment survives, and the relaxation keeps the starting symmetry unless such an order lowers it. All this is at 0 K, for perfectly ordered crystals, without zero-point energy, spin–orbit coupling or a Hubbard U. VASP gives the energies, forces and stresses, and our own optimiser moves the atoms and the cell, with the stress corrected for the finite cutoff."}, "structure": {"cell": {"a": 6.998, "b": 8.149, "c": 6.598}, "sites": [["Li", "4a", 0.0848, 0.1244, 0], ["In", "4a", 0.0815, 0.6256, 0.0024], ["S", "4a", 0.0827, 0.6291, 0.383], ["S", "4a", 0.082, 0.1215, 0.3735]], "relaxed_in": "BEEF-vdW", "starting_structure": "a measured one from the Crystallography Open Database", "before_relaxation": {"space_group": "Pna2_1", "cell": {"a": 6.887, "b": 8.05, "c": 6.474}, "sites": [["Li", "4a", 0.0912, 0.1121, 0], ["In", "4a", 0.0805, 0.6256, 0.0119], ["S", "4a", 0.0802, 0.6296, 0.3923], ["S", "4a", 0.0842, 0.1263, 0.3862]]}}, "values": {"volume_Å3_per_atom": 23.52, "density_g_per_cm3": 3.28, "formation_energy_eV_per_atom": -0.989, "band_gap_eV": 2.26, "least_direct_gap_eV": 2.26, "magnetic_order": "none"}, "measured": ["Measured at an unlisted temperature: a = 6.887 Å, b = 8.050 Å and c = 6.474 Å (Doklady Akademii Nauk SSSR 280, 398, 1985; COD 1508502). The relaxed volume is 4.8% larger. In the measured cell, the relaxed fractional coordinates put every atom within 0.12 Å of its measured place."], "notes_on_the_results": {"notes": ["Relaxed LiInS₂: space group Pna2_1, 16 atoms in the primitive cell, 23.52 Å³ per atom, 3.28 g/cm³", "Neighbours: Li has 4 S (2 at 2.45, 1 at 2.46 and 1 at 2.47 Å) [LiS₄ tetrahedron]. In has 4 S (2 at 2.50 and 2 at 2.51 Å) [InS₄ tetrahedron]. S1 has 2 Li at 2.45 Å and 2 In at 2.50 and 2.51 Å. S2 has 2 Li at 2.46 and 2.47 Å and 2 In at 2.50 and 2.51 Å.", "Formation energy: −0.989 eV per atom, from bcc Li (space group Im-3m), tetragonal In (space group I4/mmm) and orthorhombic S₈ (space group Fddd).", "Magnetism: no moments survive from a start with parallel spins.", "Band gap (BEEF-vdW): 2.26 eV, direct, at Γ."]}, "run_times": {"this_calculation": ["VASP, BEEF-vdW single point, 2 runs (16 atoms): 56 s (3×3×3 k-mesh, spin-polarised, light settings) and 2.1 min (54 k-points) on 32 vCPUs.", "The learned potential PET-OMat, finite-difference Hessian to precondition DFT's relaxation (16 atoms): 10 s on 4 vCPUs (Intel Xeon).", "VASP, BEEF-vdW relaxation (16 atoms, 3×3×3 k-mesh, 3 steps): 3.0 min on 32 vCPUs (AMD EPYC).", "VASP, BEEF-vdW single point with band energies (16 atoms, 36 k-points, bands at 70 k-points): 4.0 min on 32 vCPUs (AMD EPYC).", "Together these used 5.3 vCPU-hours."]}}